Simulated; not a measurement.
{"formula": "V3O5F", "space_group": "P2_1", "property": "magnetic ground state among collinear orders", "method": {"name": "r²SCAN+U (U = 1 eV on V)", "program": "dft", "known_error": "On oxides and halides with a U in our tests, it told rightly whether a magnet has a net moment or is an antiferromagnet in 158 of 184, missed measured ordered moments by 0.3 μB on average, and gave an order to 10 of 11 that really have none. Its competing phases and elements may have used any of our builds. Put on one zero, their energies agreed within 0.13 meV per atom in nine of ten, but about one magnetic run in fifty ended in another state."}, "notes": ["The moments are spins alone, and a site's is that within a sphere whose radius is about 0.4 of its atom's shortest bond.", "A label such as V1 counts that element's sites, in the structure's order.", "The polarisation is averaged over about 0.1 eV."], "caution": "Some of these results are doubtful; see the notes after them.", "structure": {"cell": {"a": 5.436, "b": 4.513, "c": 7.51, "beta": 92.79}, "sites": [["V", "2a", 0.0704, 0, 0.3377], ["V", "2a", 0.2502, 0.4624, 0.9794], ["V", "2a", 0.4133, 0.9526, 0.6612], ["O", "2a", 0.0539, 0.1648, 0.1048], ["O", "2a", 0.1142, 0.7556, 0.56], ["O", "2a", 0.2074, 0.2638, 0.7669], ["O", "2a", 0.3815, 0.1428, 0.4284], ["O", "2a", 0.4498, 0.7556, 0.9098], ["F", "2a", 0.277, 0.6584, 0.2325]], "relaxed_in": "r²SCAN+U (U = 1 eV on V)", "starting_structure": "a calculated one from the Materials Project"}, "values": {"magnetic_order": "ferromagnetic", "kind_of_order_is_decided_in_this_method": true, "net_moment_μB_per_formula_unit": 4.0, "magnetisation_T": 0.51, "site_moments_μB": {"V1": 0.88, "V2": 0.88, "V3": 1.46, "O1": -0.05, "O2": -0.09, "O3": -0.04, "O4": -0.05, "O5": -0.08}, "spin_polarisation_at_fermi_level_percent": 100, "whole_band_gap_of_the_insulating_spin_eV": 2.92, "list_of_orders": [{"order": "parallel spins", "energy_meV_per_magnetic_atom": 0}, {"order": "spins opposed in none of the V1–V2 pairs at 2.89 Å, none of the V1–V3 pairs at 3.00 Å, all of the V2–V3 pairs at 3.18 Å, none of the V1–V3 pairs at 3.33 Å, none of the V1–V1 pairs at 3.43 Å, half of the V2–V2 pairs at 3.55 Å and none of the V1–V2 pairs at 3.58 Å", "energy_meV_per_magnetic_atom": 15.3}, {"order": "spins opposed in all of the V1–V2 pairs at 2.89 Å, none of the V1–V3 pairs at 3.00 Å, all of the V2–V3 pairs at 3.18 Å, none of the V1–V3 pairs at 3.33 Å, none of the V1–V1 pairs at 3.43 Å, none of the V2–V2 pairs at 3.55 Å and all of the V1–V2 pairs at 3.58 Å", "energy_meV_per_magnetic_atom": 15.6}]}, "ground_state": {"method": "r²SCAN+U", "program": "dft", "energy_above_hull_meV_per_atom": 11}, "notes_on_the_results": {"notes": ["By their coarse meshes of k-points, the list's energies can be several meV off.", "The crystal lies 11 meV per atom above another structure of this formula, one from the Materials Project in space group Pmn2_1.", "This is the lowest state found from 44 collinear starts. The list's distances and energies, per V, are from rougher runs with fewer k-points, on one structure close to the final one. With the two compared states relaxed and with the full k-points, the best other state (spins opposed in all of the V1–V2 pairs at 2.89 Å, none of V1–V3 at 3.00 Å, all of V2–V3 at 3.18 Å, none of V1–V3 at 3.33 Å, none of V1–V1 at 3.43 Å, none of V2–V2 at 3.55 Å and all of V1–V2 at 3.58 Å) lies 11.9 meV per V higher. The list leaves out further states, from +33 up.", "The electrons with a U may settle in several states, and this is the lowest that a search found in this cell.", "It is a half-metal, with its gap in the minority spin.", "The crystal comes out as a metal with its U, which suits insulators: a U favours moments, and an order of charges or orbitals that would open a gap can be missed."]}}